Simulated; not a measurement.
{"formula": "CePt2Ge2", "space_group": "P4/nmm", "property": "orbital make-up of the electronic states", "method": {"name": "r²SCAN, with Löwdin's projections of the states", "program": "our DFT code", "known_error": "In our tests on 61 crystals, our DFT code and VASP agreed within 0.05 eV on a centre and 1 point on a share nine times in ten, but another choice of orbitals often changes a share by 10 to 60% of itself, and typically moves a centre by 0.1 eV, or by 0.3 for an early metal's d and 0.7 for a metal's p."}, "notes": ["Our DFT code projects the states on free atoms' orbitals, made orthogonal by Löwdin's method, and our own script averages over energy, so counts and shares are approximate.", "A shell's centre is the mean energy of the middle 80% of its filled states, over all its element's atoms, and its marks are the means around their 10% and 90% points. Its count includes its share of the bonds, so a formally empty shell has one too.", "Energies are from the Fermi level, and states are counted down to −12 eV, or −17 for Ce 5d, Ge 4s and Ge 4p. A shell may have gaps between its marks, so its centre is a mean and needn't be a level. Weight in a distant band can pull a mark far out, and the centre too.", "Densities of states are of both spins, and are converged to about 5%, except beside narrow peaks and in dips. Those at the Fermi level are averaged over about 0.1 eV, so beside a steep edge they take in its tail.", "The rest of the states lies in shells that aren't named, such as most elements' outer s, or in no orbital, as between the atoms. Most metals' empty p shells aren't projected on, so their neighbours' counts and shares take in part of that weight.", "The d shell of Ce is wide enough to take in part of the neighbours' states, so its weight in the filled states and at the Fermi level can be too high.", "These states are calculated without spin–orbit coupling, which would split Ce 4f and Pt 5d.", "The remaining notes are on the crystal's structure and ground state.", "A real form can lie above another if it is made at high pressure or temperature. DFT can also misrank two forms, as r²SCAN puts rutile above anatase, and hcp Co above bcc.", "r²SCAN leaves the 4f electron of trivalent Ce at the Fermi level, which can make an insulator a metal. A partly filled 4f shell has several states in r²SCAN, and a calculation can end in one that is up to 0.1 eV per atom above the lowest.", "r²SCAN can give a metal moments that are too large, or that the real one lacks, and can choose the wrong order."], "caution": "The crystal's structure or ground state is in some doubt; see the notes after the results.", "values": {"filled_shells": {"Ce 5d": {"electrons_per_atom": 2.2, "centre_eV": -2.86, "lower_mark_eV": -8.3, "upper_mark_eV": -0.4}, "Ce 4f": {"electrons_per_atom": 1.2, "centre_eV": -0.51, "lower_mark_eV": -2.2, "upper_mark_eV": -0.2}, "Pt 5d": {"electrons_per_atom": 8.9, "centre_eV": -3.98, "lower_mark_eV": -5.9, "upper_mark_eV": -2.0}, "Ge 4s": {"electrons_per_atom": 1.4, "centre_eV": -9.33, "lower_mark_eV": -11.1, "upper_mark_eV": -3.0}, "Ge 4p": {"electrons_per_atom": 2.8, "centre_eV": -3.88, "lower_mark_eV": -6.6, "upper_mark_eV": -0.7}}, "states_at_the_fermi_level_per_eV_per_atom": 0.59, "mean_states_per_eV_per_atom_in_ranges_from_the_fermi_level": {"−1.5 to 0 eV": 0.62, "−0.3 to 0 eV": 0.62, "0 to 0.3 eV": 0.56, "0 to 1.5 eV": 1.59}, "shares_at_the_fermi_level_percent": {"Ce 4f": 24, "Ge 4p": 23, "Pt 5d": 22, "Ce 5d": 21, "Ge 4s": 4, "the rest": 6}, "states_at_the_fermi_level_per_eV_per_atom_of_its_element": {"Ce 5d": 0.61, "Ce 4f": 0.72, "Pt 5d": 0.33, "Ge 4s": 0.056, "Ge 4p": 0.35}}, "structure": {"origin_choice": 2, "cell": {"a": 4.399, "c": 9.873}, "sites": [["Ce", "2c", 0.25, 0.25, 0.2548], ["Pt", "2a", 0.75, 0.25, 0], ["Pt", "2c", 0.25, 0.25, 0.6215], ["Ge", "2b", 0.75, 0.25, 0.5], ["Ge", "2c", 0.25, 0.25, 0.8713]], "relaxed_in": "r²SCAN", "starting_structure": "a calculated one from the Materials Project"}, "ground_state": {"method": "r²SCAN", "program": "our DFT code", "energy_above_hull_meV_per_atom": 11, "magnetic_order": "antiferromagnetic"}, "notes_on_the_results": {"notes": ["Within 1.5 eV of the Fermi level the density of states, per eV and atom and averaged over about 0.1 eV, is highest (4.55) at +1.45 eV. Within 1.5 eV of the Fermi level it is lowest (0.41) at −1.15 eV.", "The remaining notes are on the crystal's structure and ground state.", "The crystal lies 11 meV per atom above another structure of this formula, one built by analogy with a form of LaPt₂Ge₂, in space group P2_1/c.", "Spin–orbit coupling takes the ground state's density of states at the Fermi level from 0.59 to 0.19 per eV per atom. So large a change may come from a sharp peak, and is then unreliable."]}, "run_times": {"this_property": ["Our DFT code, r²SCAN single point with density of states (20 atoms, 144 k-points, 847-point k-mesh for the density of states, spin-polarised): 2.2 min on 16 vCPUs (AMD EPYC)."]}}